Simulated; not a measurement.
{"formula": "MgCu6Zn5", "space_group": "Cmmm", "property": "Bader charges", "method": {"name": "r²SCAN, with Bader's analysis of the density", "program": "our DFT code", "known_error": "In our tests on over 100 crystals, our DFT code's and VASP's mean charges of an element differed by 0.01 e in the median, and by about 0.3 e at most, in perchlorates, where our DFT code's match a calculation with all the electrons."}, "notes": ["Sites are numbered by element in the order of the structure's list, and are given only where an element's atoms differ by 0.05 e or more.", "A Bader charge is not an oxidation state: in a salt it's usually smaller, and in an alloy it also counts how the atoms share the space.", "Our own script averages the atoms' charges, and gives any maximum of the density on a bond between two like atoms of a non-metal or metalloid to those atoms.", "Electrons between the atoms, as in an electride, count as an atom's unless the density has a maximum there."], "structure": {"cell": {"a": 4.168, "b": 12.504, "c": 5.895}, "sites": [["Mg", "2a", 0, 0, 0], ["Cu", "4l", 0, 0.5, 0.2608], ["Cu", "8n", 0, 0.1732, 0.2562], ["Zn", "2d", 0, 0, 0.5], ["Zn", "4i", 0, 0.3362, 0], ["Zn", "4j", 0, 0.3369, 0.5]], "relaxed_in": "r²SCAN", "starting_structure": "a calculated one from the Alexandria database"}, "values": {"mean_charges_e": {"Mg": 1.59, "Cu": -0.34, "Zn": 0.1}, "charges_of_unlike_sites_e": {"Cu1": -0.46, "Cu2": -0.29, "Zn1": 0.04, "Zn2": 0.04, "Zn3": 0.18}, "mean_basin_volumes_Å3": {"Mg": 5.3, "Cu": 14.0, "Zn": 12.9}}, "ground_state": {"method": "r²SCAN", "program": "our DFT code", "energy_above_hull_meV_per_atom": 27, "magnetic_order": "none"}, "notes_on_the_results": {"notes": ["The remaining notes are on the crystal's structure and ground state.", "The crystal's relaxation began in space group P2/m with 12 atoms in the primitive cell, and ended within 0.03 Å of the higher symmetry of space group Cmmm."]}, "run_times": {"this_property": ["Our DFT code, r²SCAN single point with Bader charges (12 atoms, 576 k-points): 24 s on 16 vCPUs (AMD EPYC)."]}}